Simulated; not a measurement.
{"material": "HfO2 with W on 6.25% of the cation sites and compensating vacancies on 3.12% of the cation sites, stress-free", "series": ["Fluorite oxides with 2 W on cation sites and 1 cation vacancy, in a cell of 32 formula units, stress-free: the host changes", "HfO2 with 2n W on cation sites and n cation vacancies, in a cell of 32 formula units, stress-free: the number n changes"], "method": "Plane-wave PAW DFT in our DFT code, with static nuclei, in a neutral periodic cell of 32 formula units, Hf29W2O64. Structures were searched with the learned potential PET-MAD, which also proposed the steps, and relaxed on r²SCAN+rVV10's forces at the k-point (¼, ¼, ¼). Values in r²SCAN, PBEsol and LDA are each relaxed again in that functional, on its own lattice, and HSE06's are single points on the r²SCAN+rVV10 structures. Energies, gaps and charges are taken on four k-points that include Γ, after a search for lower electronic states, which also tries spin in the main method, and in the others if the gap is narrow. A gap is between the last filled and the first empty level there, a defect's included. The smooth cutoff is centred at 570 eV, or 510 eV in HSE06. The cell's edges are free and its angles held. The polar phase's long axis is a, its polar and spacer layers alternate along b, and its polar axis is c. Space groups are those of the pure oxides. The starting state was tested for a plateau by relaxing its atoms further, towards 0.001 eV/Å, and then its cell if they moved, and any fall of over 0.5 meV per formula unit was kept. The reversed states and any minimum on a route weren't tested so. The cations are in one fixed quasi-random arrangement. Coordinations are Hoppe's effective ones, with their weighted bond lengths. The dopants' and vacancies' sites aren't searched again in the reversed state, so it can differ in energy. Uniform reversal is a climbing elastic band on which the rows of anions along c are held in step, as is the ions' net shift along a and b. The atoms are otherwise free. A barrier is its top over the starting state. That top wasn't tested for a second unstable direction, so a lower way may lie beside it. The polarisation is half the charge that a reversal moves along c, by Berry phases. Those phases, and the images' and the reversed state's energies, are at (¼, ¼, ¼). The steepest slope is the field along c at which the band's own path would run downhill throughout. Nothing is relaxed in a field, so it only estimates the intrinsic coercive field. Real films switch by nuclei and moving walls, at lower fields. The free path holds no atoms, and its barrier depends on the cell's size. It was searched with PET-MAD, on which its way between the saddles rests. The other methods have only the saddle that is highest in the main one.", "known_errors": ["The checks against measurements give mean differences, for r²SCAN+rVV10 unless another method is named. Our marks were set beforehand. A value's is in brackets, and changes between compositions or stresses have to be within 50% of their size, with 80% going the right way.", "The polarisation by the tetragonal route, against spontaneous ones inferred from Y-doped HfO2 films: 12% off on 3 values (mark 20%). This met our marks.", "That polarisation, against √3 times the remanent one of (111) HfO2 films with Ce, Y or Zr: 2.1 times as large on 5 values (mark 20%); the changes are 46% off; 2 of 2 go the right way. This missed our marks. A remanent value counts only the part of a film that is polar and switches.", "The steepest slope of a uniform reversal's energy against its polarisation, on the route where it's least, against the coercive fields along c of (111) HfO2 films with Ce, Y or Zr: 7.7 times as large on 5 values (mark 50%). This missed our marks. Films switch by nuclei and moving walls.", "Barriers have no measured values. Other dopants weren't checked, nor the effects of vacancies or strain.", "VASP's r²SCAN+rVV10 differs by 4% on 22 barriers (of 74 meV per formula unit on average).", "In undoped crystals, on 24 barriers (of 106 meV per formula unit on average), the differences from the RPA are 5% for r²SCAN+rVV10, 7% for r²SCAN, 5% for PBEsol, 9% for LDA and 12% for HSE06.", "The free path is searched twice, the second time harder, and the lower sound one is kept. ", "Our DFT code warns that the Berry phases' mesh is coarse, but 2×2×4 k-points changed 15 polarisations by 0.3% at most.", "Another quasi-random arrangement of the dopants changed 48 uniform barriers by 11% on average, and 37 meV per formula unit at most."], "doubts": ["Some of these results are doubtful; see the notes after them."], "starting_state": {"r²SCAN+rVV10": {"a_b_c_A": [5.234, 4.998, 5.031], "volume_per_cation_site_A3": 32.9, "by_element": {"W": {"coordination": 5.8, "bond_A": 1.939, "bader_charge_e": 3.13}, "Hf": {"coordination": 6.7, "bond_A": 2.127, "bader_charge_e": 2.73}, "O": {"coordination": 3.2, "bond_A": 2.107, "bader_charge_e": -1.33}}, "mean_anion_shifts_from_fluorite_A": {"tetragonal_along_a": 0.361, "polar_along_c": 0.296, "antipolar_along_c": 0.305}}, "gap_eV": {"r²SCAN+rVV10": 2.77, "HSE06": 3.83}}, "uniform_reversal": {"by the tetragonal structure": {"motion": "The threefold oxygens go back through their fluorite sites, and the same layers end polar.", "barrier_meV_per_formula_unit": {"r²SCAN+rVV10": 66.0, "r²SCAN": 61.8, "PBEsol": 61.6, "LDA": 61.0, "HSE06": 55.8}, "polarisation_uC_per_cm2": {"r²SCAN+rVV10": 54.1, "r²SCAN": 51.4, "PBEsol": 54.5, "LDA": 57.3}, "steepest_slope_as_a_field_there_and_back_MV_per_cm": {"r²SCAN+rVV10": [14.2], "r²SCAN": [11.5, 12.3], "PBEsol": [13.3], "LDA": [19.6, 15.2]}, "reversed_state's_energy_meV_per_formula_unit": {"r²SCAN+rVV10": 3.4, "r²SCAN": 3.0, "PBEsol": 2.4, "LDA": 2.9}, "r²SCAN+rVV10": {"tetragonal_minimum": "a distorted one, in which only 31% of the Hf and Zr that could have eight bonds keep them", "anions'_mean_travel_against_the_cations_A": 0.575, "effective_charge_of_an_anion_over_that_travel_e": -1.93, "images": {"charge_switched_uC_per_cm2": [0.0, 7.1, 14.2, 20.5, 26.1, 36.6, 44.4, 54.6, 63.2, 70.1, 86.3, 98.6, 108.2], "energy_meV_per_formula_unit": [0.0, 9.4, 28.9, 43.7, 47.7, 41.1, 37.2, 45.6, 61.0, 66.1, 53.5, 20.6, 3.4], "largest_force_left_eV_per_A": 0.05}}, "top": {"r²SCAN+rVV10": {"a_b_c_A": [5.207, 5.047, 5.046], "volume_per_cation_site_A3": 33.16, "by_element": {"W": {"coordination": 5.1, "bond_A": 1.896, "bader_charge_e": 3.13}, "Hf": {"coordination": 6.4, "bond_A": 2.121, "bader_charge_e": 2.73}, "O": {"coordination": 3.0, "bond_A": 2.099, "bader_charge_e": -1.34}}, "mean_anion_shifts_from_fluorite_A": {"tetragonal_along_a": 0.307, "polar_along_c": -0.074, "antipolar_along_c": -0.071}}, "gap_eV": {"r²SCAN+rVV10": 3.05, "HSE06": 4.1}}}, "with the layers changing roles": {"motion": "The spacer layers turn polar as the polar ones turn into spacers. Halfway is the Pbcn structure, or the tetragonal one where the antipolar shift vanishes.", "barrier_meV_per_formula_unit": {"r²SCAN+rVV10": 79.1, "r²SCAN": 51.3, "PBEsol": 77.1, "HSE06": 38.1}, "HSE06_along_the_band": {"about": "The r²SCAN+rVV10 top is image 8, where the start is 0. HSE06 was run on each inner image whose r²SCAN+rVV10 energy over the start is positive and exceeds 80% of HSE06's at that top, and its highest counts as its top. Its own path wasn't relaxed.", "energy_by_image_meV_per_formula_unit": {"2": 23.5, "3": 34.4, "4": 29.9, "5": 3.7, "6": -16.1, "7": 4.1, "8": 34.6, "9": 38.1, "10": 27.6}}, "another_way": "In r²SCAN+rVV10 this band keeps an antipolar shift halfway, as the Pbcn structure does. A second band to the same state, begun by the tetragonal structure, has a barrier of 80.0 meV per formula unit.", "polarisation_uC_per_cm2": {"r²SCAN+rVV10": 56.0, "r²SCAN": 53.3, "PBEsol": 56.3, "LDA": 59.2}, "steepest_slope_as_a_field_there_and_back_MV_per_cm": {"r²SCAN+rVV10": [12.6], "r²SCAN": [18.9, 13.9], "PBEsol": [13.1, 12.2], "LDA": [18.5, 17.9]}, "reversed_state's_energy_meV_per_formula_unit": {"r²SCAN+rVV10": 7.5, "r²SCAN": 8.3, "PBEsol": 7.1, "LDA": 6.7}, "antipolar_shift_near_halfway_A": {"r²SCAN+rVV10": 0.41, "r²SCAN": 0.41, "PBEsol": 0.41, "LDA": 0.39}, "r²SCAN+rVV10": {"anions'_mean_travel_against_the_cations_A": 0.588, "effective_charge_of_an_anion_over_that_travel_e": -1.96, "images": {"charge_switched_uC_per_cm2": [0.0, 10.5, 22.8, 33.5, 41.6, 52.3, 58.2, 63.7, 73.4, 82.0, 92.3, 103.0, 112.0], "energy_meV_per_formula_unit": [0.0, 45.1, 69.0, 75.8, 65.1, 54.4, 65.0, 79.1, 70.6, 47.2, 21.0, 7.5], "largest_force_left_eV_per_A": 0.05}}, "top": {"r²SCAN+rVV10": {"a_b_c_A": [5.505, 4.982, 5.107], "volume_per_cation_site_A3": 35.02, "by_element": {"W": {"coordination": 5.2, "bond_A": 1.903, "bader_charge_e": 3.14}, "Hf": {"coordination": 5.7, "bond_A": 2.081, "bader_charge_e": 2.73}, "O": {"coordination": 2.8, "bond_A": 2.063, "bader_charge_e": -1.34}}, "mean_anion_shifts_from_fluorite_A": {"tetragonal_along_a": 0.493, "polar_along_c": -0.095, "antipolar_along_c": 0.329}}, "gap_eV": {"r²SCAN+rVV10": 3.07, "HSE06": 4.14}}}, "across the cation planes": {"motion": "The threefold oxygens go on through a plane of cations, by the Pbcm structure. That moves charge the opposite way to the other two routes.", "barrier_meV_per_formula_unit": {"r²SCAN+rVV10": 155.9, "r²SCAN": 168.0, "PBEsol": 155.1, "LDA": 151.9, "HSE06": 180.6}, "polarisation_uC_per_cm2": {"r²SCAN+rVV10": 68.4, "r²SCAN": 70.3, "PBEsol": 68.1, "LDA": 67.3}, "steepest_slope_as_a_field_there_and_back_MV_per_cm": {"r²SCAN+rVV10": [19.1, 22.2], "r²SCAN": [19.9, 23.7], "PBEsol": [19.7, 22.3], "LDA": [20.5, 22.2]}, "reversed_state's_energy_meV_per_formula_unit": {"r²SCAN+rVV10": 2.9, "r²SCAN": 2.5, "PBEsol": 2.2, "LDA": 2.9}, "r²SCAN+rVV10": {"anions'_mean_travel_against_the_cations_A": 0.682, "effective_charge_of_an_anion_over_that_travel_e": -2.06, "images": {"charge_switched_uC_per_cm2": [0.0, 8.6, 20.7, 35.4, 52.5, 71.4, 91.3, 108.7, 121.1, 130.2, 136.8], "energy_meV_per_formula_unit": [0.0, 12.1, 53.5, 107.2, 143.2, 155.8, 136.4, 93.9, 45.9, 11.5, 2.9], "largest_force_left_eV_per_A": 0.07}}, "top": {"r²SCAN+rVV10": {"a_b_c_A": [5.243, 4.952, 4.966], "volume_per_cation_site_A3": 32.23, "by_element": {"W": {"coordination": 5.7, "bond_A": 1.936, "bader_charge_e": 3.12}, "Hf": {"coordination": 6.3, "bond_A": 2.116, "bader_charge_e": 2.72}, "O": {"coordination": 3.0, "bond_A": 2.089, "bader_charge_e": -1.33}}, "mean_anion_shifts_from_fluorite_A": {"tetragonal_along_a": 0.373, "polar_along_c": 0.648, "antipolar_along_c": 0.644}}, "gap_eV": {"r²SCAN+rVV10": 2.71, "HSE06": 3.81}}}}, "easiest_uniform_route": {"r²SCAN+rVV10": "by the tetragonal structure", "r²SCAN": "with the layers changing roles", "PBEsol": "by the tetragonal structure", "LDA": "by the tetragonal structure", "HSE06": "with the layers changing roles"}, "lowest_free_path_found": {"search": "PET-MAD relaxed 14 paths, towards 3 reversed states. The one that was kept, by its r²SCAN+rVV10 top, began as the route by the tetragonal structure, taken as a moving front. It has 2 high summits in PET-MAD, of which r²SCAN+rVV10 refined 1.", "barrier_meV_per_formula_unit": {"r²SCAN+rVV10": 50.6, "PBEsol": 46.5}, "r²SCAN+rVV10": {"barrier_eV_per_cell": 1.62, "barrier_over_the_lowest_uniform_one": 0.77, "rows_of_oxygen_at_the_top": {"under a fifth of the way": 0, "on their way": 8, "over four fifths of the way": 0}}, "top": {"r²SCAN+rVV10": {"a_b_c_A": [5.175, 5.041, 5.053], "volume_per_cation_site_A3": 32.95, "by_element": {"W": {"coordination": 5.1, "bond_A": 1.892, "bader_charge_e": 3.12}, "Hf": {"coordination": 6.6, "bond_A": 2.131, "bader_charge_e": 2.74}, "O": {"coordination": 3.1, "bond_A": 2.107, "bader_charge_e": -1.34}}, "mean_anion_shifts_from_fluorite_A": {"tetragonal_along_a": 0.273, "polar_along_c": -0.006, "antipolar_along_c": -0.01}}, "gap_eV": {"r²SCAN+rVV10": 2.98, "HSE06": 4.06}}}, "changes": {"from": "HfO2, stress-free", "the barrier to uniform reversal by the tetragonal structure, in meV per formula unit": {"r²SCAN+rVV10": -19.6, "r²SCAN": -22.8, "PBEsol": -18.2, "LDA": -17.9, "HSE06": -24.4, "methods_agree_on_the_sign": "yes"}, "the barrier to uniform reversal with the layers changing roles, in meV per formula unit": {"r²SCAN": -14.2, "HSE06": -13.9, "methods_agree_on_the_sign": "yes"}, "the barrier to uniform reversal across the cation planes, in meV per formula unit": {"r²SCAN+rVV10": -11.8, "r²SCAN": -14.0, "PBEsol": -15.4, "LDA": -14.3, "HSE06": -19.5, "methods_agree_on_the_sign": "yes"}, "the barrier on the lowest free path found, in meV per formula unit": {"methods_agree_on_the_sign": "yes among these, but there is no value in r²SCAN and LDA", "note": "The two paths lead to different reversed states, by different routes, which the methods can rank differently."}, "the polarisation that reverses by the tetragonal structure, in μC/cm²": {"r²SCAN+rVV10": 0.2, "r²SCAN": -0.8, "PBEsol": 0.1, "LDA": 0.4, "methods_agree_on_the_sign": "no"}, "the polarisation that reverses across the cation planes, in μC/cm²": {"r²SCAN+rVV10": 0.2, "r²SCAN": 1.0, "PBEsol": 0.4, "LDA": -0.1, "methods_agree_on_the_sign": "too close to tell"}}, "r²SCAN+rVV10_structure_at_the_top_by_the_tetragonal_structure": {"cell_A": [[10.414, 0.0, 0.0], [0.0, 10.095, 0.0], [0.0, 0.0, 10.093]], "fractional_positions": {"W": "0.9857 0.9961 0.0250; 0.2496 0.5089 0.2880", "Hf": "0.9932 0.9814 0.5008; 0.0026 0.2426 0.2732; 0.9952 0.2438 0.7705; 0.9872 0.5031 0.0363; 0.9968 0.5017 0.5209; 0.0084 0.7411 0.7705; 0.2563 0.0097 0.2813; 0.2571 0.9953 0.7748; 0.2458 0.2521 0.0345; 0.2470 0.2441 0.5404; 0.2425 0.4898 0.7786; 0.2476 0.7389 0.0178; 0.2372 0.7542 0.5191; 0.4837 0.0043 0.0257; 0.4930 0.9987 0.5224; 0.5110 0.2523 0.2861; 0.5088 0.2509 0.7800; 0.4951 0.5032 0.0223; 0.5076 0.5040 0.5324; 0.5032 0.7493 0.2710; 0.5138 0.7455 0.7715; 0.7477 0.9894 0.2730; 0.7568 0.9925 0.7669; 0.7406 0.2476 0.0260; 0.7560 0.2398 0.5226; 0.7525 0.5044 0.2733; 0.7595 0.4984 0.7735; 0.7452 0.7391 0.0283; 0.7490 0.7509 0.5113", "O": "0.1453 0.1179 0.1531; 0.1044 0.1298 0.4102; 0.1521 0.1281 0.6676; 0.0855 0.0963 0.9074; 0.0867 0.3598 0.1344; 0.1744 0.3652 0.3762; 0.0996 0.3691 0.6382; 0.1524 0.3443 0.8825; 0.1651 0.6012 0.1497; 0.1198 0.5990 0.3986; 0.1534 0.6224 0.6507; 0.1016 0.6063 0.9035; 0.0815 0.8700 0.0920; 0.1505 0.8827 0.3854; 0.0895 0.8594 0.6233; 0.1740 0.8377 0.8562; 0.3995 0.1456 0.1498; 0.3561 0.1439 0.3996; 0.4028 0.1378 0.6487; 0.3400 0.1228 0.9050; 0.3274 0.4026 0.1478; 0.4098 0.4109 0.3789; 0.3511 0.3908 0.6392; 0.3978 0.3725 0.9024; 0.4029 0.6499 0.1266; 0.3429 0.6445 0.3701; 0.4074 0.6514 0.6232; 0.3543 0.6239 0.8832; 0.3248 0.8981 0.1203; 0.4027 0.8929 0.3722; 0.3367 0.8990 0.6166; 0.4161 0.8860 0.8742; 0.6512 0.1343 0.1675; 0.6047 0.1259 0.4146; 0.6552 0.1336 0.6655; 0.5932 0.1285 0.9156; 0.5876 0.3768 0.1461; 0.6571 0.3701 0.3997; 0.6019 0.3801 0.6538; 0.6519 0.3739 0.8982; 0.6394 0.6249 0.1530; 0.5984 0.6255 0.3968; 0.6556 0.6268 0.6492; 0.6051 0.6194 0.8995; 0.5900 0.8785 0.1428; 0.6382 0.8716 0.3929; 0.5979 0.8812 0.6437; 0.6652 0.8639 0.8874; 0.9059 0.1221 0.1382; 0.8527 0.1245 0.3846; 0.9040 0.1107 0.6391; 0.8434 0.1329 0.8936; 0.8420 0.3678 0.1518; 0.9139 0.3669 0.3994; 0.8510 0.3609 0.6519; 0.9034 0.3857 0.8943; 0.8788 0.6203 0.1465; 0.8435 0.6042 0.4187; 0.9073 0.6063 0.6601; 0.8541 0.6413 0.8939; 0.8315 0.9011 0.1106; 0.8767 0.8734 0.3902; 0.8485 0.8583 0.6483; 0.9240 0.8974 0.8809"}}, "notes_on_the_results": {"doubts": ["In r²SCAN and LDA no saddle was found near the free path's top, so it has no value there."]}, "run_times": ["tighter r²SCAN+rVV10 relaxations of the phases in our DFT code, 15 runs (95 atoms): 102 to 267 s each on 8 vCPUs (Intel Xeon).", "one route's r²SCAN+rVV10 relaxations and elastic bands in our DFT code, with starts and steps from PET-MAD, 5 runs (95 atoms): 821 to 2,814 s each on 8 vCPUs (AMD EPYC, Intel Xeon).", "a search for paths with PET-MAD, and its r²SCAN+rVV10 saddles in our DFT code, 2 runs (95 atoms): 1,027 to 1,775 s each on 16 vCPUs (AMD EPYC).", "r²SCAN+rVV10 single points in our DFT code, with a search for lower electronic states and Bader charges (95 atoms): 790 s on 16 vCPUs (AMD EPYC).", "the phases, bands and saddle relaxed again in r²SCAN, in our DFT code, with steps from PET-MAD (95 atoms): 1,708 s on 8 vCPUs (AMD EPYC).", "tighter r²SCAN relaxations of the phases in our DFT code (95 atoms): 290 s on 8 vCPUs (Intel Xeon).", "r²SCAN single points in our DFT code, with a search for lower electronic states (95 atoms): 397 s on 16 vCPUs (AMD EPYC).", "the phases, bands and saddle relaxed again in PBEsol, in our DFT code, with steps from PET-MAD (95 atoms): 1,076 s on 8 vCPUs (AMD EPYC).", "tighter PBEsol relaxations of the phases in our DFT code (95 atoms): 249 s on 8 vCPUs (AMD EPYC).", "PBEsol single points in our DFT code, with a search for lower electronic states (95 atoms): 157 s on 16 vCPUs (AMD EPYC).", "the phases, bands and saddle relaxed again in LDA, in our DFT code, with steps from PET-MAD (95 atoms): 1,711 s on 8 vCPUs (AMD EPYC).", "tighter LDA relaxations of the phases in our DFT code (95 atoms): 405 s on 8 vCPUs (Intel Xeon).", "LDA single points in our DFT code, with a search for lower electronic states (95 atoms): 153 s on 16 vCPUs (Intel Xeon).", "HSE06 single points in our DFT code, with a search for lower electronic states (95 atoms): 73 s on one H200.", "r²SCAN+rVV10 single points in our DFT code, with a search for lower electronic states and Berry phases (95 atoms): 1,032 s on 16 vCPUs (AMD EPYC).", "r²SCAN single points in our DFT code, with a search for lower electronic states and Berry phases (95 atoms): 1,787 s on 16 vCPUs (Intel Xeon 6975P-C).", "PBEsol single points in our DFT code, with a search for lower electronic states and Berry phases (95 atoms): 275 s on 16 vCPUs (AMD EPYC).", "LDA single points in our DFT code, with a search for lower electronic states and Berry phases (95 atoms): 259 s on 16 vCPUs (AMD EPYC).", "r²SCAN+rVV10 single points in our DFT code, with a search for lower electronic states, 3 runs (95 atoms): 140 to 182 s each on 16 vCPUs (AMD EPYC, Intel Xeon).", "HSE06 single points in our DFT code, with a search for lower electronic states (95 atoms): 98 s on one H100."]}